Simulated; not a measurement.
{"formula": "CuSeO4", "space_group": "C2/c", "property": "magnetic ground state among collinear orders", "method": {"name": "r²SCAN+U (U = 3 eV on Cu)", "program": "dft", "known_error": "It can choose the wrong order, or give one to a crystal that really has none, and on three antiferromagnets of divalent Cu in our tests, r²SCAN with a U made the strongest coupling 1.3 to 1.9 times the measured one. Its competing phases and elements may have used any of our builds. Put on one zero, their energies agreed within 0.13 meV per atom in nine of ten, but about one magnetic run in fifty ended in another state."}, "notes": ["The moments are spins alone, and a site's is that within a sphere whose radius is about 0.4 of its atom's shortest bond.", "A label such as O1 counts that element's sites, in the structure's order.", "In our tests on ten oxides and oxychlorides of divalent Cu, the gap in r²SCAN with a U missed measured ones by 0.4 eV on average, and was from 1.0 too narrow to 0.4 too wide."], "caution": "Some of these results are doubtful; see the notes after them.", "values": {"magnetic_order": "ferromagnetic", "kind_of_order_is_decided_in_this_method": true, "net_moment_μB_per_formula_unit": 1.0, "magnetisation_T": 0.14, "site_moments_μB": {"Cu": 0.72, "O1": 0.07, "O2": 0.06}, "list_of_orders": [{"order": "parallel spins", "energy_meV_per_magnetic_atom": 0}, {"order": "spins opposed in 1/4 of the Cu–Cu pairs at 4.77 Å, 1/4 at 4.86 Å and none at 5.20 Å", "energy_meV_per_magnetic_atom": 1.2}, {"order": "spins opposed in half of the Cu–Cu pairs at 4.77 Å, none at 4.86 Å and half at 5.20 Å", "energy_meV_per_magnetic_atom": 1.5}, {"order": "spins opposed in half of the Cu–Cu pairs at 4.77 Å, half at 4.86 Å and all at 5.20 Å", "energy_meV_per_magnetic_atom": 1.8}, {"order": "spins opposed in all of the Cu–Cu pairs at 4.77 Å, none at 4.86 Å and all at 5.20 Å", "energy_meV_per_magnetic_atom": 3.2}]}, "measured": ["Measured on CuO4Se (Pnma): ordered moment 0.9 μB (for Cu, give or take 0.1, at 7.2 K, by neutron diffraction, on a powder).", "Measured on CuSeO4 (Pnma): ordered moment 0.9 μB (for Cu, 7.2 K)."], "structure": {"cell": {"a": 7.907, "b": 5.659, "c": 7.676, "beta": 96.25}, "sites": [["Cu", "4c", 0.25, 0.25, 0], ["Se", "4e", 0, 0.0766, 0.25], ["O", "8f", 0.0232, 0.2416, 0.0766], ["O", "8f", 0.1762, 0.0812, 0.7857]], "relaxed_in": "r²SCAN+U (U = 3 eV on Cu)", "starting_structure": "a calculated one from the Alexandria database"}, "ground_state": {"method": "r²SCAN+U", "program": "dft", "energy_above_hull_meV_per_atom": 13}, "notes_on_the_results": {"notes": ["By their coarse meshes of k-points, the list's energies can be several meV off.", "The crystal lies 13 meV per atom above another structure of this formula, one from the Materials Project in space group Pnma.", "This is the lowest state found from ten collinear starts. The list's distances and energies, per Cu, are from rougher runs with fewer k-points, on the structure relaxed from parallel spins. With the full k-points, and relaxed only where that promised a gain, the best other state of short period (spins opposed in half of the pairs at 4.77 Å, half at 4.86 Å and all at 5.20 Å) lies 1.8 meV per Cu higher. An order that turns over less often, as with two layers up and two down, or unevenly, as with one spin in four, lies closer to parallel spins, at +1.2 meV per Cu with the full k-points, but isn't counted as the best other state. At least one more order whose period is longer than the shortest in its direction lies closer too, and isn't counted either. The list leaves out further states, from +1.8 up.", "The electrons with a U may settle in several states, and this is the lowest that a search found in this cell."]}}